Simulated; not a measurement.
{"formula": "Y3Mg3Pd2Al", "space_group": "P-62m", "property": "orbital make-up of the electronic states", "method": {"name": "r²SCAN, with Löwdin's projections of the states", "program": "our DFT code", "known_error": "In our tests on 61 crystals, our DFT code and VASP agreed within 0.05 eV on a centre and 1 point on a share nine times in ten, but another choice of orbitals often changes a share by 10 to 60% of itself, and typically moves a centre by 0.1 eV, or by 0.3 for an early metal's d and 0.7 for a metal's p."}, "notes": ["Our DFT code projects the states on free atoms' orbitals, made orthogonal by Löwdin's method, and our own script averages over energy, so counts and shares are approximate.", "A shell's centre is the mean energy of the middle 80% of its filled states, over all its element's atoms, and its marks are the means around their 10% and 90% points. Its count includes its share of the bonds, so a formally empty shell has one too.", "Energies are from the Fermi level, and states are counted down to −12 eV, or −17 for Y 4d and Al 3p. A shell may have gaps between its marks, so its centre is a mean and needn't be a level. Weight in a distant band can pull a mark far out, and the centre too.", "Densities of states are of both spins, and are converged to about 5%, except beside narrow peaks and in dips. Those at the Fermi level are averaged over about 0.1 eV, so beside a steep edge they take in its tail.", "The rest of the states lies in shells that aren't named, such as most elements' outer s, or in no orbital, as between the atoms. Most metals' empty p shells aren't projected on, so their neighbours' counts and shares take in part of that weight.", "The d shell of Y is wide enough to take in part of the neighbours' states, so its weight in the filled states and at the Fermi level can be too high."], "values": {"filled_shells": {"Y 4d": {"electrons_per_atom": 2.1, "centre_eV": -1.83, "lower_mark_eV": -3.9, "upper_mark_eV": -0.2}, "Pd 4d": {"electrons_per_atom": 9.4, "centre_eV": -3.26, "lower_mark_eV": -3.7, "upper_mark_eV": -2.6}, "Al 3p": {"electrons_per_atom": 3.3, "centre_eV": -2.12, "lower_mark_eV": -4.5, "upper_mark_eV": -0.4}}, "states_at_the_fermi_level_per_eV_per_atom": 0.79, "mean_states_per_eV_per_atom_in_ranges_from_the_fermi_level": {"−1.5 to 0 eV": 0.5, "−0.3 to 0 eV": 0.81, "0 to 0.3 eV": 0.64, "0 to 1.5 eV": 0.65}, "shares_at_the_fermi_level_percent": {"Y 4d": 49, "Al 3p": 12, "Pd 4d": 4, "the rest": 35}, "states_at_the_fermi_level_per_eV_per_atom_of_its_element": {"Y 4d": 1.16, "Pd 4d": 0.16, "Al 3p": 0.87}}, "structure": {"cell": {"a": 7.473, "c": 4.159}, "sites": [["Y", "3f", 0.42, 0, 0], ["Mg", "3g", 0.7506, 0, 0.5], ["Pd", "2d", "1/3", "2/3", 0.5], ["Al", "1a", 0, 0, 0]], "relaxed_in": "r²SCAN", "starting_structure": "a calculated one from the Open Quantum Materials Database"}, "ground_state": {"method": "r²SCAN", "program": "our DFT code", "energy_above_hull_meV_per_atom": 59, "magnetic_order": "none"}, "notes_on_the_results": {"notes": ["Within 1.5 eV of the Fermi level the density of states, per eV and atom and averaged over about 0.1 eV, is highest (0.89) at −0.05 eV. Within 1.5 eV of the Fermi level it is lowest (0.20) at the lower end of that range."]}, "run_times": {"this_property": ["Our DFT code, r²SCAN single point with density of states (9 atoms, 324 k-points, 1,600-point k-mesh for the density of states): 26 s on 16 vCPUs (Intel Xeon)."]}}